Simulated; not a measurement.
{"material": "monolayer MoSe₂ on Al(110)", "family": "contacts to monolayer semiconductors", "design": {"channel": "MoSe2", "contact": "Al", "face": "(110)"}, "system": "monolayer MoSe₂ on Al(110)", "channel": "MoSe₂", "contact": "Al", "contact_structure": "fcc", "contact_face": "(110)", "method": "One unstrained sheet on a slab of the contact, relaxed in r²SCAN+rVV10 by our DFT code, with 0.1 eV of Gaussian smearing, from a structure that the learned potential PET-MAD had chosen and relaxed. The Fermi level and the electrostatic potential are from r²SCAN+rVV10 single points in our DFT code. The work of separation is from r²SCAN+rVV10 single points on the whole and its two parts, in our DFT code. The free sheet's HSE06 band edges, from our DFT code, with corrections for spin–orbit coupling and the k-mesh from r²SCAN+rVV10 in VASP 6.6.1 (our patched build), are placed by the electrostatic potential at the sheet's innermost atoms. The values are the cells' weighted mean. The sheet can shift the work function even of this contact's underside, so that is taken from a single point on each bare slab, with the contact's atoms left in place, in r²SCAN+rVV10 in our DFT code. The change in the vacuum level is counted from that bare underside too, so it includes any change that the sheet makes by moving the contact's top atoms.", "check_against_measurements": {"summary": "Against published spectra of 18 monolayers on clean conductors (such as those of Bruix et al.), hole barriers were 0.20 eV off (root mean square, and 0.64 at worst), and the change from one channel to another 0.13 eV off, while three monolayer transistors' electron barriers (Xing et al. and Liu et al.) were 0.16 to 0.63 eV under the calculated ones. The change from one contact to another is much less sure: in those spectra it was 0.23 eV off, no better than predicting no change (0.20), and in devices, mostly of thicker flakes that were calculated as one sheet, it was 0.34 eV off against 0.42, a gain that rests on one laboratory's series, with only 5 of 14 large calculated changes measured at half their size or more. One more measured contact gave no result, as its relaxation didn't settle. A later comparison, with one spectrum each of MoSSe, WSSe, PtTe₂, phosphorene, arsenene and PbI₂ (such as that of Sakano et al.), was worse: their hole barriers were 0.38 eV off (0.73 for phosphorene), and a change of channel 0.41 eV, against 0.73 for predicting none. Beyond those, only the dichalcogenides of Mo and W, PtSe₂, InSe and GaSe were compared. The other properties, the metallic compounds and most of the other contacts weren't.", "properties": {"electron barrier": {"bar": "missed, with an error of 0.23 eV in a change of contact in spectra, against 0.20 for predicting no change, though it met the bar in devices and, over all the spectra, for a change of channel", "least_change_taken_as_resolved": "0.45 eV"}, "hole barrier": {"bar": "missed, with an error of 0.23 eV in a change of contact in spectra, against 0.20 for predicting no change, though it met the bar in devices and, over all the spectra, for a change of channel", "least_change_taken_as_resolved": "0.45 eV"}}, "failed": {"a barrier's change between two contacts, against spectra": "an error in a change of 0.23 eV, against a bar of 0.40 and 0.20 for predicting no change, though it beat that against devices"}}, "limits": "This is an ideal, clean and static contact to an undoped sheet, unlike a metal that is evaporated straight onto one. The free sheet's edges are moved rigidly, which leaves out the contact's screening of the gap and the mixing of their states. Barriers read from transistors can be far lower. Only pure Fe, Co and Ni have spin, and no charge density wave is looked for, though a contact's free top layer can relax into one. A thin slab's work function and the change in its vacuum level swing with its thickness, and the sheet can settle differently on each slab. Here the two slabs' changes are 0.01 eV apart (0.2% of the work function).", "definitions": "The electron barrier is the sheet's conduction edge less the Fermi level, and the hole barrier the Fermi level less its valence edge. The spacing is between the two facing planes of atoms. The work of separation parts the two without letting either relax.", "free_sheet": {"structure": "2H", "lattice_A": [3.304, 3.304], "ionisation_energy_eV": 5.622, "electron_affinity_eV": 3.817}, "values": {"electron_barrier_eV": 0.553, "hole_barrier_eV": 1.252, "work_function_of_slab_underside_eV": 4.008, "vacuum_level_change_on_adding_sheet_eV": 0.362, "rigid_work_of_separation_J_per_m2": 0.546, "spacing_between_outer_planes_A": 2.678}, "cells": [{"contact_thickness": "6 planes", "contact_strains": [0.0144, -0.0061], "area_A2": 113.42, "weight": 0.5, "values": {"electron_barrier_eV": 0.498, "hole_barrier_eV": 1.307, "work_function_of_slab_underside_eV": 3.947, "vacuum_level_change_on_adding_sheet_eV": 0.366, "rigid_work_of_separation_J_per_m2": 0.569, "spacing_between_outer_planes_A": 2.647}, "largest_force_eV_per_A": 0.016, "structure_from_learned_potential": {"cell_A": [[-9.911, 0.0, 0.0], [3.304, -11.444, 0.0], [0.0, 0.0, 26.955]], "symbols": ["Mo", "Se", "Se", "Mo", "Se", "Se", "Mo", "Se", "Se", "Mo", "Se", "Se", "Mo", "Se", "Se", "Mo", "Se", "Se", "Mo", "Se", "Se", "Mo", "Se", "Se", "Mo", "Se", "Se", "Mo", "Se", "Se", "Mo", "Se", "Se", "Mo", "Se", "Se", "Al", "Al", "Al", "Al", "Al", "Al", "Al", "Al", "Al", "Al", "Al", "Al", "Al", "Al", "Al", "Al", "Al", "Al", "Al", "Al", "Al", "Al", "Al", "Al", "Al", "Al", "Al", "Al", "Al", "Al", "Al", "Al", "Al", "Al", "Al", "Al", "Al", "Al", "Al", "Al", "Al", "Al", "Al", "Al", "Al", "Al", "Al", "Al", "Al", "Al", "Al", "Al", "Al", "Al", "Al", "Al", "Al", "Al", "Al", "Al"], "positions_A": [[-10.972, -13.113, 18.292], [-10.957, -11.202, 19.948], [-10.978, -11.21, 16.645], [-12.623, -10.256, 18.288], [-12.609, -8.344, 19.944], [-12.624, -8.365, 16.631], [-14.268, -7.396, 18.28], [-14.262, -5.49, 19.946], [-14.265, -5.499, 16.627], [-7.651, -13.115, 18.27], [-7.657, -11.212, 19.937], [-7.631, -11.214, 16.628], [-9.303, -10.256, 18.274], [-9.309, -8.348, 19.929], [-9.296, -8.348, 16.627], [-10.962, -7.393, 18.272], [-10.958, -5.487, 19.931], [-10.971, -5.47, 16.629], [-12.62, -4.53, 18.283], [-12.608, -2.622, 19.942], [-12.633, -2.611, 16.643], [-4.346, -13.112, 18.286], [-4.356, -11.207, 19.954], [-4.353, -11.207, 16.628], [-5.998, -10.252, 18.28], [-6.011, -8.344, 19.941], [-6.004, -8.342, 16.614], [-7.653, -7.391, 18.266], [-7.664, -5.487, 19.934], [-7.644, -5.474, 16.613], [-9.306, -4.53, 18.262], [-9.312, -2.63, 19.936], [-9.283, -2.62, 16.623], [-6.002, -4.532, 18.283], [-6.005, -2.629, 19.955], [-6.001, -2.628, 16.632], [-8.334, -2.3, 13.911], [-4.917, 0.031, 13.97], [-6.674, -4.572, 13.882], [-3.248, -2.304, 13.949], [-0.048, 0.003, 13.905], [-4.982, -6.815, 13.882], [-1.602, -4.595, 13.879], [-3.291, -9.08, 13.947], [0.036, -6.866, 13.828], [1.654, -9.144, 13.855], [-0.846, -2.279, 12.629], [-4.112, -11.434, 12.712], [0.817, -4.57, 12.606], [-5.772, -2.253, 12.702], [-2.504, -0.003, 12.651], [-7.421, -6.877, 12.617], [-4.131, -4.531, 12.665], [-5.757, -9.17, 12.666], [-2.486, -6.84, 12.646], [-0.846, -9.154, 12.652], [-3.304, -2.289, 11.113], [0.0, 0.0, 11.113], [-1.652, -4.578, 11.113], [-8.259, -2.289, 11.113], [-4.956, 0.0, 11.113], [0.0, -6.866, 11.113], [-6.607, -4.578, 11.113], [1.652, -9.155, 11.113], [-4.956, -6.866, 11.113], [-3.304, -9.155, 11.113], [-5.781, -2.289, 9.79], [-2.478, 0.0, 9.79], [-4.13, -4.578, 9.79], [-0.826, -2.289, 9.79], [-4.13, -11.444, 9.79], [-2.478, -6.866, 9.79], [0.826, -4.578, 9.79], [-0.826, -9.155, 9.79], [-7.433, -6.866, 9.79], [-5.781, -9.155, 9.79], [-8.259, -2.289, 8.283], [-1.652, -11.444, 8.283], [-6.607, -4.578, 8.283], [-3.304, -2.289, 8.283], [0.0, 0.0, 8.283], [-4.956, -6.866, 8.283], [-1.652, -4.578, 8.283], [-3.304, -9.155, 8.283], [0.0, -6.866, 8.283], [1.652, -9.155, 8.283], [-0.826, -2.289, 7.0], [-4.13, -11.444, 7.0], [0.826, -4.578, 7.0], [-5.781, -2.289, 7.0], [-2.478, 0.0, 7.0], [-7.433, -6.866, 7.0], [-4.13, -4.578, 7.0], [-5.781, -9.155, 7.0], [-2.478, -6.866, 7.0], [-0.826, -9.155, 7.0]]}, "structure_after_dft": {"cell_A": [[-9.911, 0.0, 0.0], [3.304, -11.444, 0.0], [0.0, 0.0, 26.955]], "symbols": ["Mo", "Se", "Se", "Mo", "Se", "Se", "Mo", "Se", "Se", "Mo", "Se", "Se", "Mo", "Se", "Se", "Mo", "Se", "Se", "Mo", "Se", "Se", "Mo", "Se", "Se", "Mo", "Se", "Se", "Mo", "Se", "Se", "Mo", "Se", "Se", "Mo", "Se", "Se", "Al", "Al", "Al", "Al", "Al", "Al", "Al", "Al", "Al", "Al", "Al", "Al", "Al", "Al", "Al", "Al", "Al", "Al", "Al", "Al", "Al", "Al", "Al", "Al", "Al", "Al", "Al", "Al", "Al", "Al", "Al", "Al", "Al", "Al", "Al", "Al", "Al", "Al", "Al", "Al", "Al", "Al", "Al", "Al", "Al", "Al", "Al", "Al", "Al", "Al", "Al", "Al", "Al", "Al", "Al", "Al", "Al", "Al", "Al", "Al"], "positions_A": [[-10.958, -13.106, 18.263], [-10.942, -11.192, 19.912], [-10.967, -11.202, 16.591], [-12.609, -10.248, 18.261], [-12.596, -8.334, 19.908], [-12.612, -8.361, 16.574], [-14.255, -7.392, 18.249], [-14.249, -5.483, 19.908], [-14.251, -5.496, 16.57], [-7.633, -13.104, 18.243], [-7.64, -11.201, 19.901], [-7.614, -11.205, 16.568], [-9.288, -10.245, 18.248], [-9.291, -8.336, 19.893], [-9.278, -8.342, 16.551], [-10.946, -7.39, 18.244], [-10.941, -5.479, 19.891], [-10.952, -5.467, 16.559], [-12.604, -4.528, 18.249], [-12.593, -2.616, 19.903], [-12.618, -2.603, 16.588], [-4.33, -13.106, 18.256], [-4.343, -11.2, 19.921], [-4.336, -11.199, 16.582], [-5.982, -10.245, 18.25], [-5.997, -8.336, 19.905], [-5.987, -8.336, 16.561], [-7.637, -7.386, 18.23], [-7.646, -5.481, 19.892], [-7.629, -5.468, 16.552], [-9.287, -4.523, 18.228], [-9.294, -2.624, 19.898], [-9.27, -2.611, 16.565], [-5.986, -4.527, 18.247], [-5.992, -2.625, 19.919], [-5.985, -2.617, 16.584], [-8.33, -2.294, 13.922], [-4.918, 0.013, 13.95], [-6.661, -4.575, 13.91], [-3.265, -2.309, 13.94], [-0.057, 0.002, 13.927], [-4.964, -6.834, 13.923], [-1.627, -4.602, 13.91], [-3.277, -9.113, 13.947], [0.004, -6.878, 13.893], [1.626, -9.154, 13.909], [-0.841, -2.293, 12.627], [-4.131, -11.441, 12.672], [0.811, -4.586, 12.629], [-5.787, -2.269, 12.663], [-2.487, -0.005, 12.633], [-7.436, -6.885, 12.646], [-4.138, -4.549, 12.647], [-5.777, -9.168, 12.669], [-2.483, -6.847, 12.638], [-0.83, -9.152, 12.636], [-3.304, -2.289, 11.14], [0.0, 0.0, 11.14], [-1.652, -4.578, 11.14], [-8.259, -2.289, 11.14], [-4.956, 0.0, 11.14], [0.0, -6.866, 11.14], [-6.607, -4.578, 11.14], [1.652, -9.155, 11.14], [-4.956, -6.866, 11.14], [-3.304, -9.155, 11.14], [-5.781, -2.289, 9.82], [-2.478, 0.0, 9.82], [-4.13, -4.578, 9.82], [-0.826, -2.289, 9.82], [-4.13, -11.444, 9.82], [-2.478, -6.866, 9.82], [0.826, -4.578, 9.82], [-0.826, -9.155, 9.82], [-7.433, -6.866, 9.82], [-5.781, -9.155, 9.82], [-8.259, -2.289, 8.342], [-1.652, -11.444, 8.342], [-6.607, -4.578, 8.342], [-3.304, -2.289, 8.342], [0.0, 0.0, 8.342], [-4.956, -6.866, 8.342], [-1.652, -4.578, 8.342], [-3.304, -9.155, 8.342], [0.0, -6.866, 8.342], [1.652, -9.155, 8.342], [-0.826, -2.289, 7.068], [-4.13, -11.444, 7.068], [0.826, -4.578, 7.068], [-5.781, -2.289, 7.068], [-2.478, 0.0, 7.068], [-7.433, -6.866, 7.068], [-4.13, -4.578, 7.068], [-5.781, -9.155, 7.068], [-2.478, -6.866, 7.068], [-0.826, -9.155, 7.068]]}}, {"contact_thickness": "7 planes", "contact_strains": [0.0144, -0.0061], "area_A2": 113.42, "weight": 0.5, "values": {"electron_barrier_eV": 0.607, "hole_barrier_eV": 1.198, "work_function_of_slab_underside_eV": 4.068, "vacuum_level_change_on_adding_sheet_eV": 0.358, "rigid_work_of_separation_J_per_m2": 0.523, "spacing_between_outer_planes_A": 2.71}, "largest_force_eV_per_A": 0.009, "structure_from_learned_potential": {"cell_A": [[-9.911, 0.0, 0.0], [3.304, -11.444, 0.0], [0.0, 0.0, 28.391]], "symbols": ["Mo", "Se", "Se", "Mo", "Se", "Se", "Mo", "Se", "Se", "Mo", "Se", "Se", "Mo", "Se", "Se", "Mo", "Se", "Se", "Mo", "Se", "Se", "Mo", "Se", "Se", "Mo", "Se", "Se", "Mo", "Se", "Se", "Mo", "Se", "Se", "Mo", "Se", "Se", "Al", "Al", "Al", "Al", "Al", "Al", "Al", "Al", "Al", "Al", "Al", "Al", "Al", "Al", "Al", "Al", "Al", "Al", "Al", "Al", "Al", "Al", "Al", "Al", "Al", "Al", "Al", "Al", "Al", "Al", "Al", "Al", "Al", "Al", "Al", "Al", "Al", "Al", "Al", "Al", "Al", "Al", "Al", "Al", "Al", "Al", "Al", "Al", "Al", "Al", "Al", "Al", "Al", "Al", "Al", "Al", "Al", "Al", "Al", "Al", "Al", "Al", "Al", "Al", "Al", "Al", "Al", "Al", "Al", "Al"], "positions_A": [[-7.684, -19.318, 19.711], [-7.688, -17.41, 21.365], [-7.681, -17.409, 18.061], [-9.342, -16.455, 19.709], [-9.337, -14.549, 21.368], [-9.355, -14.531, 18.066], [-11.001, -13.592, 19.721], [-10.988, -11.685, 21.381], [-11.013, -11.675, 18.082], [-4.38, -19.315, 19.713], [-4.392, -17.407, 21.373], [-4.383, -17.404, 18.047], [-6.035, -16.454, 19.697], [-6.044, -14.551, 21.367], [-6.022, -14.538, 18.048], [-7.686, -13.593, 19.697], [-7.691, -11.694, 21.372], [-7.663, -11.684, 18.06], [-9.334, -10.734, 19.708], [-9.34, -8.83, 21.372], [-9.318, -8.834, 18.065], [-1.091, -19.32, 19.723], [-1.078, -17.407, 21.38], [-1.09, -17.43, 18.066], [-2.736, -16.459, 19.715], [-2.732, -14.554, 21.383], [-2.732, -14.56, 18.064], [-4.381, -13.594, 19.718], [-4.386, -11.692, 21.391], [-4.381, -11.689, 18.068], [-6.029, -10.73, 19.722], [-6.041, -8.825, 21.388], [-6.037, -8.825, 18.061], [-2.744, -10.732, 19.729], [-2.73, -8.82, 21.385], [-2.749, -8.832, 18.081], [-8.331, -2.288, 15.335], [-4.906, -0.017, 15.395], [-6.644, -4.535, 15.326], [-3.248, -2.316, 15.344], [-0.07, -0.01, 15.358], [-4.952, -6.794, 15.382], [-1.605, -4.585, 15.285], [-3.274, -9.121, 15.404], [0.023, -6.858, 15.297], [1.622, -9.15, 15.344], [-0.838, -2.281, 14.032], [-4.123, -11.419, 14.116], [0.834, -4.583, 14.033], [-5.781, -2.25, 14.089], [-2.498, 0.005, 14.059], [-7.408, -6.88, 14.071], [-4.134, -4.551, 14.07], [-5.763, -9.153, 14.115], [-2.49, -6.863, 14.073], [-0.846, -9.16, 14.077], [-3.304, -2.289, 12.571], [0.0, 0.0, 12.571], [-1.652, -4.578, 12.571], [-8.259, -2.289, 12.571], [-4.956, 0.0, 12.571], [0.0, -6.866, 12.571], [-6.607, -4.578, 12.571], [1.652, -9.155, 12.571], [-4.956, -6.866, 12.571], [-3.304, -9.155, 12.571], [-5.781, -2.289, 11.176], [-2.478, 0.0, 11.176], [-4.13, -4.578, 11.176], [-0.826, -2.289, 11.176], [-4.13, -11.444, 11.176], [-2.478, -6.866, 11.176], [0.826, -4.578, 11.176], [-0.826, -9.155, 11.176], [-7.433, -6.866, 11.176], [-5.781, -9.155, 11.176], [-8.259, -2.289, 9.777], [-1.652, -11.444, 9.777], [-6.607, -4.578, 9.777], [-3.304, -2.289, 9.777], [0.0, 0.0, 9.777], [-4.956, -6.866, 9.777], [-1.652, -4.578, 9.777], [-3.304, -9.155, 9.777], [0.0, -6.866, 9.777], [1.652, -9.155, 9.777], [-0.826, -2.289, 8.313], [-4.13, -11.444, 8.313], [0.826, -4.578, 8.313], [-5.781, -2.289, 8.313], [-2.478, 0.0, 8.313], [-7.433, -6.866, 8.313], [-4.13, -4.578, 8.313], [-5.781, -9.155, 8.313], [-2.478, -6.866, 8.313], [-0.826, -9.155, 8.313], [-3.304, -2.289, 7.0], [0.0, 0.0, 7.0], [-1.652, -4.578, 7.0], [-8.259, -2.289, 7.0], [-1.652, -11.444, 7.0], [0.0, -6.866, 7.0], [-6.607, -4.578, 7.0], [1.652, -9.155, 7.0], [-4.956, -6.866, 7.0], [-3.304, -9.155, 7.0]]}, "structure_after_dft": {"cell_A": [[-9.911, 0.0, 0.0], [3.304, -11.444, 0.0], [0.0, 0.0, 28.391]], "symbols": ["Mo", "Se", "Se", "Mo", "Se", "Se", "Mo", "Se", "Se", "Mo", "Se", "Se", "Mo", "Se", "Se", "Mo", "Se", "Se", "Mo", "Se", "Se", "Mo", "Se", "Se", "Mo", "Se", "Se", "Mo", "Se", "Se", "Mo", "Se", "Se", "Mo", "Se", "Se", "Al", "Al", "Al", "Al", "Al", "Al", "Al", "Al", "Al", "Al", "Al", "Al", "Al", "Al", "Al", "Al", "Al", "Al", "Al", "Al", "Al", "Al", "Al", "Al", "Al", "Al", "Al", "Al", "Al", "Al", "Al", "Al", "Al", "Al", "Al", "Al", "Al", "Al", "Al", "Al", "Al", "Al", "Al", "Al", "Al", "Al", "Al", "Al", "Al", "Al", "Al", "Al", "Al", "Al", "Al", "Al", "Al", "Al", "Al", "Al", "Al", "Al", "Al", "Al", "Al", "Al", "Al", "Al", "Al", "Al"], "positions_A": [[-7.667, -19.309, 19.762], [-7.67, -17.4, 21.409], [-7.66, -17.404, 18.075], [-9.324, -16.45, 19.756], [-9.321, -14.543, 21.409], [-9.333, -14.523, 18.083], [-10.981, -13.588, 19.764], [-10.973, -11.68, 21.42], [-10.993, -11.666, 18.101], [-4.363, -19.311, 19.759], [-4.37, -17.399, 21.411], [-4.368, -17.403, 18.073], [-6.018, -16.45, 19.744], [-6.019, -14.544, 21.405], [-6.009, -14.534, 18.07], [-7.668, -13.586, 19.747], [-7.668, -11.686, 21.415], [-7.649, -11.677, 18.084], [-9.317, -10.725, 19.762], [-9.321, -8.819, 21.418], [-9.299, -8.826, 18.087], [-1.07, -19.313, 19.765], [-1.062, -17.401, 21.412], [-1.072, -17.425, 18.077], [-2.716, -16.456, 19.752], [-2.716, -14.55, 21.414], [-2.713, -14.555, 18.078], [-4.362, -13.591, 19.754], [-4.368, -11.69, 21.425], [-4.364, -11.679, 18.091], [-6.012, -10.727, 19.765], [-6.021, -8.82, 21.426], [-6.021, -8.821, 18.089], [-2.724, -10.725, 19.773], [-2.714, -8.813, 21.422], [-2.731, -8.825, 18.096], [-8.318, -2.289, 15.368], [-4.923, -0.024, 15.401], [-6.63, -4.544, 15.371], [-3.28, -2.325, 15.36], [-0.059, -0.004, 15.386], [-4.939, -6.822, 15.407], [-1.641, -4.595, 15.317], [-3.274, -9.144, 15.415], [-0.009, -6.861, 15.337], [1.617, -9.147, 15.376], [-0.843, -2.289, 14.053], [-4.134, -11.434, 14.095], [0.827, -4.588, 14.057], [-5.792, -2.266, 14.075], [-2.494, -0.002, 14.066], [-7.418, -6.88, 14.082], [-4.138, -4.564, 14.063], [-5.772, -9.161, 14.101], [-2.483, -6.87, 14.066], [-0.834, -9.162, 14.071], [-3.304, -2.289, 12.565], [0.0, 0.0, 12.565], [-1.652, -4.578, 12.565], [-8.259, -2.289, 12.565], [-4.956, 0.0, 12.565], [0.0, -6.866, 12.565], [-6.607, -4.578, 12.565], [1.652, -9.155, 12.565], [-4.956, -6.866, 12.565], [-3.304, -9.155, 12.565], [-5.781, -2.289, 11.161], [-2.478, 0.0, 11.161], [-4.13, -4.578, 11.161], [-0.826, -2.289, 11.161], [-4.13, -11.444, 11.161], [-2.478, -6.866, 11.161], [0.826, -4.578, 11.161], [-0.826, -9.155, 11.161], [-7.433, -6.866, 11.161], [-5.781, -9.155, 11.161], [-8.259, -2.289, 9.757], [-1.652, -11.444, 9.757], [-6.607, -4.578, 9.757], [-3.304, -2.289, 9.757], [0.0, 0.0, 9.757], [-4.956, -6.866, 9.757], [-1.652, -4.578, 9.757], [-3.304, -9.155, 9.757], [0.0, -6.866, 9.757], [1.652, -9.155, 9.757], [-0.826, -2.289, 8.285], [-4.13, -11.444, 8.285], [0.826, -4.578, 8.285], [-5.781, -2.289, 8.285], [-2.478, 0.0, 8.285], [-7.433, -6.866, 8.285], [-4.13, -4.578, 8.285], [-5.781, -9.155, 8.285], [-2.478, -6.866, 8.285], [-0.826, -9.155, 8.285], [-3.304, -2.289, 6.966], [0.0, 0.0, 6.966], [-1.652, -4.578, 6.966], [-8.259, -2.289, 6.966], [-1.652, -11.444, 6.966], [0.0, -6.866, 6.966], [-6.607, -4.578, 6.966], [1.652, -9.155, 6.966], [-4.956, -6.866, 6.966], [-3.304, -9.155, 6.966]]}}], "run_times": ["starting structure from the learned potential PET-MAD, 2 runs (96 to 106 atoms): 57 to 58 s each on 16 vCPUs (AMD EPYC).", "r²SCAN+rVV10 relaxation in our DFT code, 2 runs (96 to 106 atoms): 143 to 144 s each on 60 vCPUs (AMD EPYC).", "r²SCAN+rVV10 single point in our DFT code, 2 runs (96 to 106 atoms): 128 to 142 s each on 60 vCPUs (Intel Xeon).", "r²SCAN+rVV10 single points on the whole and its two parts in our DFT code, 2 runs (96 to 106 atoms): 127 to 136 s each on 60 vCPUs (AMD EPYC).", "single point in r²SCAN+rVV10, in our DFT code, 2 runs (60 to 70 atoms): 19 to 23 s each on 16 vCPUs (AMD EPYC)."]}